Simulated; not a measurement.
{"formula": "NaLiHSiB3O8", "space_group": "P2_1/c", "property": "refractive index and optical absorption", "method": {"name": "r²SCAN by independent particles, moved to HSE06's gap, without excitons, local fields, phonons or spin–orbit coupling", "program": "dft", "known_error": "In our tests on 54 crystals with direct gaps over 1.2 eV, it missed the refractive index measured below the gap by 3% on average, while Abbe numbers were about a quarter too high, and absorption near the edge was often only half the measured."}, "notes": ["The onsets share the error of HSE06's gap. In our tests on 19 crystals other than halides to which it gave over 6 eV, HSE06 missed the measured gap, mostly an edge of absorption, by 0.65 eV on average, and was usually too narrow.", "The remaining notes are on the crystal's structure and ground state.", "The gap in r²SCAN is typically 20 to 30% too narrow, by our tests."], "structure": {"cell": {"a": 6.743, "b": 13.808, "c": 7.671, "beta": 124.17}, "sites": [["Na", "4e", 0.028, 0.0081, 0.2451], ["Li", "4e", 0.4587, 0.1994, 0.1296], ["H", "4e", 0.3108, 0.6146, 0.0522], ["Si", "4e", 0.0429, 0.7477, 0.706], ["B", "4e", 0.233, 0.1514, 0.6864], ["B", "4e", 0.3181, 0.6502, 0.5813], ["B", "4e", 0.464, 0.0055, 0.7155], ["O", "4e", 0.029, 0.1536, 0.7101], ["O", "4e", 0.1239, 0.6581, 0.3581], ["O", "4e", 0.1868, 0.222, 0.5235], ["O", "4e", 0.248, 0.0513, 0.6206], ["O", "4e", 0.2743, 0.7159, 0.7069], ["O", "4e", 0.3184, 0.5467, 0.644], ["O", "4e", 0.4537, 0.1734, 0.8844], ["O", "4e", 0.4679, 0.591, 0.1645]], "relaxed_in": "r²SCAN", "starting_structure": "a measured one from the Crystallography Open Database"}, "values": {"refractive_index_at_long_wavelengths": 1.54, "electronic_permittivity": 2.37, "refractive_index_at_589_nm": 1.55, "refractive_index_at_589_nm_by_polarisation": {"at 9° from c": 1.52, "along b": 1.55, "nearly perpendicular to the bc plane": 1.57}, "birefringence_at_long_wavelengths": 0.053, "birefringence_at_589_nm": 0.054, "abbe_number": 89, "onset_of_direct_absorption_at_1_per_μm_eV": 7.94, "onset_above_band_gap_eV": 0.72, "onset_of_direct_absorption_at_10_per_μm_eV": 8.98, "direct_absorption_at_589_nm_per_μm": 0, "efficiency_of_an_ideal_solar_cell_0.5_μm_thick_by_direct_absorption_percent": 0.0}, "ground_state": {"method": "r²SCAN", "program": "dft", "energy_above_hull_meV_per_atom": 0, "magnetic_order": "none"}, "notes_on_the_results": {"notes": ["Every transition is moved up by 1.20 eV, which makes the least direct gap 7.22 eV, as in HSE06. That is also its band gap.", "The transition across r²SCAN's least direct gap, at Γ, is weak: its Kane energy 2|p|²/m is 0.25 eV, as a mean over polarisations. The first transition at that point whose mean Kane energy is 1 eV or more lies 0.76 eV higher.", "Direct absorption that is under 1 per μm, but can still matter in a thick piece, begins at the least direct gap of 7.22 eV.", "Some polarisation reaches 1 per μm at 7.42 eV, and at 8.21 eV all of them do, a spread of 0.79 eV. The first polarisation lies along b and the last nearly perpendicular to the bc plane, 90° apart.", "Up to 14 eV, the mean ε₂, smoothed by 0.1 eV, has peaks of 2.2 at 11.1 eV and 2.2 at 11.9 eV."]}, "run_times": {"this_property": ["HSE06 single point with band energies (60 atoms, 12 k-points, bands at 6 k-points): 40 s on 16 vCPUs (AMD EPYC).", "r²SCAN single point with independent-particle optics (60 atoms, 30 k-points, 301 bands, k·p interpolation between the k-points): 63 s on 16 vCPUs (AMD EPYC).", "r²SCAN single point with independent-particle optics (60 atoms, 30 k-points, 1 k-point for the optics, 104 empty bands): 50 s on 16 vCPUs (AMD EPYC).", "Together these used 41 vCPU-minutes."]}}